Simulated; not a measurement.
{"material": "amorphous SiO₂/largely crystalline HfO₂ with an oxide layer of 50% Ba and 50% Y", "family": "dipole layers between amorphous silica and largely crystalline hafnia", "design": {"dopant": "Y", "codopant": "Ba", "share": 50}, "added_cations_1e14_per_cm2": {"Ba": 3.63, "Y": 3.63}, "method": "Learned potentials made this structure. NEP89 quenched the two films, and PET-MAD relaxed them, and then, with every mass set to 25 u, melted the middle of the stack at 5000 K, held it at 3200 K for 4.5 ps, cooled it to 1400 K in 9 ps and then to 100 K, and relaxed it. r²SCAN at 500 eV (PAW, Γ point, dipole correction) then relaxed it for up to 12 steps, towards 0.12 eV/Å. Atoms tagged 0 stayed where the potentials put them, and those tagged 2 moved as one body. The undoped stacks' and crystalline oxides' values were calculated beforehand in the DFT code, with the same PAW files. A threshold shift is the vacuum step of a blank, which is the same stack with a layer of HfO₂, less this stack's.", "check_against_measurements": "This method missed its check: for six elements, differences between mean shifts were 0.32 V off, where 0.25 was allowed and predicting no change gives 0.44. That supports a large change's direction, and not its size. The other quantities are unchecked. No measured shift was compared for Ba. Measured with Y alone, in other stacks: −0.14 V for 0.1 nm of its oxide, and −0.22 V for 0.7 nm (Zheng et al., IEEE Transactions on Electron Devices, 2022).", "limits": "There is no silicon channel, gate metal or fixed charge, and the layer was put at the interface by hand. The potentials have no explicit long-range electrostatics. PET-MAD's energies favour large dipoles more than r²SCAN's do, so it probably exaggerates differences between layers. The slab's free faces can set its gap. The melt's height is fixed by an assumed volume for each oxide, which the added thickness mostly repeats.", "note": "This is one small glass. Its step scatters from glass to glass by 0.6 to 1.2 V, depending on the layer, so only the mean of many is a prediction. A state's shares are as the DFT code divides it among the atoms, and another division would give other shares.", "zero_of_the_shifts": "The blank only adds HfO₂ to HfO₂, which should shift nothing, yet its vacuum step lies 0.26 ± 0.05 V from that of the stack with no layer, for an unknown cause. So the zero of these shifts is unsure by about that much, and those from the blank were mostly more negative than the measured ones.", "threshold_shift_of_all_cells_V": {"mean": -1.091, "standard_error": 0.063, "cells": 128, "mean_from_the_stack_with_no_layer": -0.827}, "r2SCAN": {"vacuum_step_hafnia_less_silica_eV": 0.906, "slab_gap_eV": 3.151, "highest_filled_state_shares": {"O": 0.96, "Si": 0.0, "Hf": 0.04, "Ba": 0.0, "Y": 0.0}, "lowest_empty_state_shares": {"O": 0.69, "Si": 0.26, "Hf": 0.01, "Ba": 0.03, "Y": 0.02}, "threshold_shift_V": -1.933, "largest_force_left_eV_per_angstrom": 0.082, "dopants": {"Ba": {"effective_coordination_number": 6.44, "oxygen_bond_angstrom": 2.781, "share_of_its_oxygens_on_Si": 0.38, "share_of_its_oxygens_on_Hf": 0.58}, "Y": {"effective_coordination_number": 5.12, "oxygen_bond_angstrom": 2.265, "share_of_its_oxygens_on_Si": 0.25, "share_of_its_oxygens_on_Hf": 0.69}}, "Si_O_Si_bridges": 45, "oxygens_on_one_Si": 6, "O_O_bonds": 0}, "structure_from_the_learned_potentials": {"cell_angstrom": [10.5, 10.5, 29.0], "elements": "O Si O Si O O O O O O Si O Si O O O O Si O Si O O O Si O O Si O O O O Si Si Si O O Si O Si O O O O O O O Si Si Si O Si O Si Si O Si O O O O Si O Si Si O O O O O O Si O O Hf O O O O O O O Hf O O Hf O O Hf Hf Hf Hf O O O O O Hf O O O O O Hf O Hf Hf Hf O Hf O Hf Hf O O O Hf O Hf Hf O O O O Hf O O O O O O Hf O O Hf O O Hf O O Hf Hf O O O O Ba Y O O Y Ba O O Y Y O Ba O O O O Ba", "tags": "100011000101101101011011100110011111000111001110001001111000010000000100112112122211122211122211212112212121122112112112212212222112221121122211111111111111111111", "positions_angstrom": [[0.751, 3.102, 10.142], [8.499, 0.38, 6.262], [6.005, 5.307, 7.854], [9.253, 5.872, 6.797], [7.181, 1.915, 11.89], [6.886, 3.704, 9.893], [2.183, 1.842, 8.043], [8.112, 10.235, 7.705], [0.698, 2.908, 6.122], [6.446, 8.911, 9.077], [9.8, 2.844, 6.97], [10.091, 5.808, 10.125], [0.951, 1.828, 9.156], [5.594, 0.103, 7.236], [3.421, 3.869, 11.988], [9.053, 0.421, 10.556], [1.512, 9.627, 7.711], [6.806, 8.418, 10.554], [10.091, 1.973, 8.306], [9.434, 7.198, 9.61], [4.42, 4.318, 9.604], [7.318, 10.379, 5.25], [6.632, 0.935, 9.618], [3.447, 4.915, 10.738], [7.071, 9.689, 11.569], [7.854, 5.862, 5.965], [1.434, 7.113, 5.948], [0.143, 9.745, 12.359], [1.06, 0.502, 10.124], [1.994, 0.681, 5.682], [9.397, 4.352, 7.336], [10.394, 10.014, 10.801], [9.873, 3.7, 12.97], [4.571, 3.935, 13.2], [3.616, 8.866, 12.312], [3.044, 8.301, 9.668], [5.011, 2.874, 6.047], [5.503, 6.865, 5.747], [4.252, 7.87, 5.755], [8.082, 7.405, 10.555], [5.503, 7.684, 11.093], [10.193, 2.147, 12.983], [9.069, 6.907, 8.06], [4.816, 9.271, 5.039], [10.286, 8.56, 9.957], [2.054, 5.188, 9.989], [7.129, 3.52, 11.514], [2.5, 8.381, 8.103], [2.096, 2.129, 6.438], [8.59, 2.023, 6.24], [3.842, 7.91, 11.061], [5.71, 4.23, 5.466], [5.738, 3.947, 8.731], [0.66, 4.666, 10.575], [8.546, 4.107, 12.025], [7.519, 0.652, 10.959], [0.523, 4.624, 12.186], [1.685, 7.072, 7.567], [0.053, 6.23, 5.829], [9.991, 10.393, 5.956], [1.025, 9.971, 6.181], [5.969, 4.269, 12.367], [6.66, 10.376, 8.418], [6.28, 5.552, 6.253], [3.852, 8.416, 7.222], [5.303, 1.534, 5.165], [3.381, 3.003, 6.013], [5.571, 2.79, 7.592], [1.128, 8.597, 5.353], [9.734, 4.506, 14.367], [5.718, 0.02, 5.613], [2.946, 6.941, 5.262], [1.207, 5.297, 20.244], [9.104, 1.898, 17.425], [6.432, 9.163, 22.141], [9.781, 0.016, 17.984], [1.225, 10.227, 20.34], [6.429, 3.916, 22.143], [1.082, 5.976, 15.591], [8.182, 3.59, 23.953], [8.182, 8.841, 23.954], [4.68, 5.03, 22.436], [6.538, 10.398, 18.097], [2.221, 10.364, 17.834], [9.902, 5.973, 19.694], [9.93, 9.164, 22.138], [1.188, 1.148, 23.901], [8.18, 10.279, 22.428], [3.655, 9.756, 16.155], [3.048, 6.213, 19.727], [1.842, 1.657, 16.75], [9.934, 1.189, 21.947], [4.682, 1.148, 23.9], [2.928, 3.917, 22.143], [5.28, 2.572, 19.341], [3.618, 6.349, 11.481], [4.682, 10.278, 22.429], [2.212, 3.639, 16.082], [1.179, 3.588, 23.961], [9.649, 7.892, 19.37], [4.845, 10.272, 20.213], [6.431, 6.44, 21.951], [2.93, 7.694, 23.533], [3.197, 5.747, 17.794], [2.93, 2.441, 23.528], [2.971, 5.588, 15.895], [9.931, 2.443, 23.529], [8.153, 0.909, 15.832], [0.115, 4.227, 16.264], [1.176, 8.841, 23.955], [1.181, 5.028, 22.436], [9.862, 9.77, 19.779], [0.438, 2.782, 17.924], [2.933, 1.194, 21.941], [8.001, 10.189, 20.341], [2.95, 9.458, 19.527], [4.676, 3.588, 23.957], [5.892, 8.642, 19.058], [6.464, 1.083, 19.746], [9.934, 3.913, 22.142], [8.174, 1.151, 23.898], [1.91, 7.824, 19.209], [1.187, 6.4, 23.905], [1.18, 10.28, 22.428], [8.166, 5.076, 20.181], [2.935, 6.444, 21.949], [2.929, 9.168, 22.146], [9.93, 6.44, 21.951], [8.183, 6.4, 23.906], [7.844, 2.368, 18.951], [6.315, 4.23, 19.504], [6.429, 1.19, 21.942], [4.682, 8.837, 23.954], [6.432, 7.692, 23.533], [4.351, 8.949, 17.831], [7.12, 7.709, 17.794], [9.931, 7.696, 23.53], [4.712, 5.097, 20.294], [3.416, 7.638, 15.443], [6.429, 2.442, 23.526], [8.183, 5.03, 22.433], [4.681, 6.397, 23.91], [4.369, 7.769, 20.006], [3.822, 1.236, 16.384], [4.342, 5.192, 14.258], [9.423, 7.075, 13.401], [7.69, 5.856, 16.71], [9.308, 8.91, 15.127], [9.871, 5.716, 17.657], [5.046, 7.586, 14.016], [2.766, 0.851, 12.794], [6.167, 4.777, 17.654], [7.014, 7.07, 14.904], [10.013, 0.409, 14.399], [7.372, 9.332, 16.147], [1.807, 0.004, 15.2], [5.917, 2.46, 16.133], [5.362, 9.542, 15.074], [8.608, 3.714, 16.586], [4.585, 2.504, 13.857], [0.121, 2.015, 15.702], [0.63, 8.186, 16.918]]}, "structure_after_r2SCAN": {"cell_angstrom": [10.5, 10.5, 29.0], "elements": "O Si O Si O O O O O O Si O Si O O O O Si O Si O O O Si O O Si O O O O Si Si Si O O Si O Si O O O O O O O Si Si Si O Si O Si Si O Si O O O O Si O Si Si O O O O O O Si O O Hf O O O O O O O Hf O O Hf O O Hf Hf Hf Hf O O O O O Hf O O O O O Hf O Hf Hf Hf O Hf O Hf Hf O O O Hf O Hf Hf O O O O Hf O O O O O O Hf O O Hf O O Hf O O Hf Hf O O O O Ba Y O O Y Ba O O Y Y O Ba O O O O Ba", "tags": "100011000101101101011011100110011111000111001110001001111000010000000100112112122211122211122211212112212121122112112112212212222112221121122211111111111111111111", "positions_angstrom": [[0.779, 3.113, 10.094], [8.499, 0.38, 6.262], [6.005, 5.307, 7.854], [9.253, 5.872, 6.797], [7.142, 1.842, 11.886], [6.866, 3.636, 9.851], [2.183, 1.842, 8.043], [8.112, 10.235, 7.705], [0.698, 2.908, 6.122], [6.463, 8.895, 9.037], [9.8, 2.844, 6.97], [10.081, 5.811, 10.158], [0.948, 1.814, 9.158], [5.594, 0.103, 7.236], [3.412, 3.757, 11.872], [8.977, 0.343, 10.474], [1.512, 9.627, 7.711], [6.775, 8.379, 10.52], [10.091, 1.973, 8.306], [9.426, 7.185, 9.61], [4.392, 4.337, 9.538], [7.318, 10.379, 5.25], [6.564, 0.914, 9.62], [3.43, 4.879, 10.708], [6.996, 9.642, 11.55], [7.854, 5.862, 5.965], [1.434, 7.113, 5.948], [0.04, 9.596, 12.256], [1.007, 0.475, 10.09], [1.994, 0.681, 5.682], [9.397, 4.352, 7.336], [10.34, 9.968, 10.732], [9.837, 3.475, 12.834], [4.557, 3.754, 13.082], [3.565, 8.783, 12.279], [3.015, 8.253, 9.65], [5.011, 2.874, 6.047], [5.503, 6.865, 5.747], [4.252, 7.87, 5.755], [8.065, 7.384, 10.535], [5.464, 7.618, 10.982], [10.222, 1.943, 12.774], [9.069, 6.907, 8.06], [4.816, 9.271, 5.039], [10.267, 8.558, 9.829], [2.029, 5.222, 10.0], [7.113, 3.431, 11.462], [2.5, 8.381, 8.103], [2.096, 2.129, 6.438], [8.59, 2.023, 6.24], [3.814, 7.853, 11.032], [5.71, 4.23, 5.466], [5.738, 3.947, 8.731], [0.65, 4.652, 10.586], [8.582, 3.964, 11.819], [7.467, 0.592, 10.946], [0.496, 4.52, 12.189], [1.685, 7.072, 7.567], [0.053, 6.23, 5.829], [9.991, 10.393, 5.956], [1.025, 9.971, 6.181], [5.964, 4.203, 12.305], [6.66, 10.376, 8.418], [6.28, 5.552, 6.253], [3.852, 8.416, 7.222], [5.303, 1.534, 5.165], [3.381, 3.003, 6.013], [5.571, 2.79, 7.592], [1.128, 8.597, 5.353], [9.458, 4.179, 14.224], [5.718, 0.02, 5.613], [2.946, 6.941, 5.262], [0.883, 4.896, 19.942], [8.791, 1.562, 17.213], [6.094, 8.698, 21.846], [9.472, -0.346, 17.72], [0.894, 9.76, 20.05], [6.091, 3.451, 21.847], [0.779, 5.651, 15.396], [7.844, 3.125, 23.658], [7.844, 8.376, 23.658], [4.342, 4.565, 22.14], [6.186, 10.042, 17.833], [2.038, 10.072, 17.629], [9.588, 5.61, 19.458], [9.592, 8.699, 21.842], [0.85, 0.683, 23.605], [7.842, 9.814, 22.132], [3.324, 9.311, 15.982], [2.745, 5.792, 19.461], [1.502, 1.269, 16.496], [9.596, 0.724, 21.651], [4.344, 0.683, 23.605], [2.59, 3.452, 21.848], [4.959, 2.159, 18.936], [3.625, 6.286, 11.508], [4.344, 9.813, 22.133], [1.891, 3.275, 15.79], [0.841, 3.123, 23.665], [9.426, 7.545, 19.122], [4.525, 9.868, 19.957], [6.093, 5.975, 21.656], [2.592, 7.229, 23.237], [2.938, 5.305, 17.528], [2.592, 1.976, 23.232], [2.662, 5.221, 15.657], [9.593, 1.978, 23.233], [7.825, 0.586, 15.629], [-0.183, 3.893, 16.112], [0.838, 8.376, 23.659], [0.843, 4.563, 22.14], [9.51, 9.423, 19.524], [0.13, 2.442, 17.711], [2.595, 0.729, 21.645], [7.587, 9.684, 20.032], [2.664, 9.042, 19.297], [4.338, 3.123, 23.661], [5.633, 8.257, 18.896], [6.118, 0.693, 19.484], [9.596, 3.448, 21.846], [7.836, 0.686, 23.602], [1.67, 7.409, 18.875], [0.849, 5.935, 23.609], [0.842, 9.815, 22.132], [7.847, 4.686, 19.888], [2.597, 5.979, 21.653], [2.591, 8.703, 21.85], [9.592, 5.975, 21.655], [7.845, 5.935, 23.611], [7.53, 1.987, 18.771], [6.007, 3.816, 19.253], [6.091, 0.725, 21.646], [4.344, 8.372, 23.658], [6.094, 7.227, 23.237], [4.077, 8.563, 17.634], [6.853, 7.36, 17.602], [9.593, 7.231, 23.234], [4.369, 4.627, 20.009], [3.065, 7.314, 15.222], [6.091, 1.978, 23.23], [7.845, 4.565, 22.138], [4.343, 5.932, 23.615], [4.102, 7.333, 19.764], [3.392, 0.839, 15.779], [4.206, 4.933, 14.164], [9.208, 6.736, 13.303], [7.38, 5.503, 16.505], [9.006, 8.605, 14.894], [9.543, 5.398, 17.42], [4.809, 7.26, 13.882], [2.622, 0.743, 12.973], [5.857, 4.421, 17.434], [6.768, 6.756, 14.717], [9.717, 0.094, 14.216], [7.09, 8.996, 15.966], [1.302, -0.406, 15.096], [5.567, 2.043, 16.084], [5.072, 9.159, 14.957], [8.292, 3.371, 16.408], [4.622, 2.293, 13.644], [-0.234, 1.706, 15.503], [0.29, 7.855, 16.703]]}, "run_times": ["melt and quench of 2 cells with the learned potential PET-MAD, 64 runs (162 atoms): 2,029 to 4,530 s each on 4 vCPUs (AMD EPYC, Intel Xeon).", "r²SCAN relaxation, 128 runs (162 atoms): 105 to 1,453 s each on 16 vCPUs (AMD EPYC, Intel Xeon).", "HSE06 single point, 4 runs (162 atoms): 361 to 460 s each on 16 vCPUs (AMD EPYC)."]}